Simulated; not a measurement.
{"material": "amorphous SiO₂/largely crystalline HfO₂ with an oxide layer of 75% Ga and 25% Tl", "family": "dipole layers between amorphous silica and largely crystalline hafnia", "design": {"dopant": "Tl", "codopant": "Ga", "share": 75}, "added_cations_1e14_per_cm2": {"Ga": 5.44, "Tl": 1.81}, "method": "Learned potentials made this structure. NEP89 quenched the two films, and PET-MAD relaxed them, and then, with every mass set to 25 u, melted the middle of the stack at 5000 K, held it at 3200 K for 4.5 ps, cooled it to 1400 K in 9 ps and then to 100 K, and relaxed it. r²SCAN at 500 eV (PAW, Γ point, dipole correction) then relaxed it for up to 12 steps, towards 0.12 eV/Å. Atoms tagged 0 stayed where the potentials put them, and those tagged 2 moved as one body. The undoped stacks' and crystalline oxides' values were calculated beforehand in the DFT code, with the same PAW files. A threshold shift is the vacuum step of a blank, which is the same stack with a layer of HfO₂, less this stack's.", "check_against_measurements": "This method missed its check: for six elements, differences between mean shifts were 0.32 V off, where 0.25 was allowed and predicting no change gives 0.44. That supports a large change's direction, and not its size. The other quantities are unchecked. No measured shift was compared for Ga. No measured shift was compared for Tl.", "limits": "There is no silicon channel, gate metal or fixed charge, and the layer was put at the interface by hand. The potentials have no explicit long-range electrostatics. PET-MAD's energies favour large dipoles more than r²SCAN's do, so it probably exaggerates differences between layers. The slab's free faces can set its gap. The melt's height is fixed by an assumed volume for each oxide, which the added thickness mostly repeats.", "note": "This is one small glass. Its step scatters from glass to glass by 0.6 to 1.2 V, depending on the layer, so only the mean of many is a prediction. A state's shares are as the DFT code divides it among the atoms, and another division would give other shares.", "zero_of_the_shifts": "The blank only adds HfO₂ to HfO₂, which should shift nothing, yet its vacuum step lies 0.26 ± 0.05 V from that of the stack with no layer, for an unknown cause. So the zero of these shifts is unsure by about that much, and those from the blank were mostly more negative than the measured ones.", "threshold_shift_of_all_cells_V": {"mean": -0.435, "standard_error": 0.077, "cells": 125, "mean_from_the_stack_with_no_layer": -0.174}, "r2SCAN": {"vacuum_step_hafnia_less_silica_eV": -1.087, "slab_gap_eV": 3.884, "highest_filled_state_shares": {"O": 0.85, "Si": 0.0, "Hf": 0.02, "Ga": 0.03, "Tl": 0.1}, "lowest_empty_state_shares": {"O": 0.4, "Si": 0.0, "Hf": 0.6, "Ga": 0.0, "Tl": 0.0}, "threshold_shift_V": -0.202, "largest_force_left_eV_per_angstrom": 0.109, "dopants": {"Ga": {"effective_coordination_number": 3.97, "oxygen_bond_angstrom": 1.865, "share_of_its_oxygens_on_Si": 0.18, "share_of_its_oxygens_on_Hf": 0.65}, "Tl": {"effective_coordination_number": 4.03, "oxygen_bond_angstrom": 2.738, "share_of_its_oxygens_on_Si": 0.25, "share_of_its_oxygens_on_Hf": 0.5}}, "Si_O_Si_bridges": 46, "oxygens_on_one_Si": 4, "O_O_bonds": 0}, "structure_from_the_learned_potentials": {"cell_angstrom": [10.5, 10.5, 29.0], "elements": "O O O Si O Si Si Si Si O O O Si O O Si O O Si O Si O O Si O Si O Si O Si O O O O O Si O O Si O Si O O O O O O Si O O O O O O O Si O Si Si Si Si O Si O O O O O Si O O O O Hf O Hf Hf O O O O O O O O O Hf Hf O O O Hf O Hf O O O O Hf O Hf O O O Hf O Hf Hf O O O O Hf Hf Hf O Hf Hf O Hf O O O Hf Hf Hf O O O Hf O Hf O O O O O O O O Hf O O O O Ga O Ga Ga O O Ga Tl O O Ga Tl Ga O O O O", "tags": "101001111001011111000011000010001111110101010010000100011110101101010100221221221222211121211122222122112111212212211112111122121221112121111222111111111111111111", "positions_angstrom": [[2.296, 5.178, 10.738], [8.64, 5.703, 7.653], [2.559, 9.859, 9.068], [5.654, 4.928, 6.844], [6.681, 10.021, 8.953], [6.302, 1.081, 9.147], [9.633, 5.718, 13.262], [2.025, 5.672, 12.295], [1.457, 4.742, 9.381], [6.353, 4.644, 8.29], [8.553, 8.902, 7.535], [1.268, 2.638, 12.318], [1.719, 0.686, 8.634], [6.691, 0.363, 17.767], [6.156, 5.945, 10.791], [8.502, 0.936, 10.728], [3.264, 6.617, 12.753], [9.686, 1.778, 11.333], [2.967, 1.622, 6.065], [2.766, 3.223, 5.754], [8.082, 9.222, 9.032], [2.188, 3.916, 8.123], [7.507, 7.91, 9.862], [0.576, 2.426, 10.904], [8.873, 7.211, 5.506], [7.969, 4.474, 8.5], [9.904, 9.843, 5.494], [2.728, 4.519, 6.708], [8.268, 5.449, 12.394], [0.227, 0.651, 6.035], [0.451, 7.987, 6.876], [4.494, 1.259, 5.572], [10.121, 4.242, 13.833], [9.05, 10.046, 10.054], [8.26, 4.493, 10.054], [3.284, 8.437, 9.293], [1.427, 1.428, 9.997], [5.352, 8.134, 11.756], [8.563, 2.838, 6.112], [5.201, 1.544, 13.044], [8.208, 5.837, 6.082], [5.315, 1.494, 10.368], [2.876, 1.287, 7.659], [6.472, 3.53, 11.782], [8.455, 3.114, 7.726], [5.592, 3.574, 5.978], [0.471, 6.217, 12.416], [9.53, 8.482, 6.322], [0.432, 0.506, 7.651], [6.58, 5.996, 6.035], [1.726, 0.815, 5.373], [2.859, 8.147, 10.832], [4.114, 5.325, 6.969], [0.811, 6.047, 8.662], [7.326, 1.817, 5.697], [5.997, 7.526, 10.378], [1.211, 2.389, 14.943], [1.044, 3.401, 13.732], [3.769, 8.064, 12.18], [1.43, 6.865, 7.41], [6.047, 1.94, 11.766], [1.761, 5.754, 6.259], [7.266, 4.864, 11.271], [0.343, 3.749, 10.001], [8.563, 4.352, 5.427], [4.882, 7.987, 9.259], [5.712, 1.647, 7.811], [3.504, 9.187, 13.27], [5.797, 2.002, 6.24], [7.372, 0.942, 11.892], [2.737, 7.598, 8.04], [9.898, 2.016, 5.731], [8.232, 3.044, 21.814], [9.706, 10.043, 23.198], [3.133, 1.972, 17.097], [9.708, 3.043, 23.198], [1.868, 8.293, 22.095], [3.028, 6.73, 18.767], [0.502, 4.791, 23.566], [2.982, 6.543, 21.81], [9.721, 1.14, 19.656], [5.702, 6.545, 21.617], [8.56, 1.294, 23.627], [3.309, 4.793, 23.625], [8.23, 6.546, 21.814], [1.226, 10.25, 18.177], [2.871, 2.802, 19.016], [0.83, 6.486, 19.393], [0.501, 8.294, 23.569], [3.999, 8.047, 16.314], [5.701, 10.043, 21.617], [2.575, 8.668, 17.839], [5.956, 3.14, 17.261], [8.045, 6.539, 19.226], [0.455, 3.042, 21.61], [5.75, 1.293, 23.573], [2.984, 3.043, 21.81], [8.561, 8.295, 23.627], [4.455, 3.042, 23.2], [4.228, 9.381, 18.742], [7.119, 1.294, 22.102], [3.308, 1.294, 23.624], [5.923, 6.587, 18.107], [2.188, 9.942, 16.052], [7.12, 4.794, 22.1], [8.313, 2.954, 18.596], [4.717, 6.153, 19.58], [10.458, 9.72, 19.595], [0.452, 10.042, 21.611], [4.406, 4.237, 19.391], [0.453, 6.544, 21.612], [8.562, 4.796, 23.626], [5.888, 10.057, 19.493], [7.117, 8.295, 22.104], [1.871, 4.792, 22.095], [1.923, 1.525, 20.076], [9.41, 8.183, 16.791], [1.219, 1.234, 16.607], [6.891, 4.956, 19.989], [4.452, 10.043, 23.201], [1.61, 8.378, 19.974], [4.702, 1.626, 19.04], [1.667, 4.569, 19.916], [6.289, 3.066, 19.302], [1.87, 1.294, 22.094], [9.706, 6.544, 23.198], [9.637, 7.758, 19.657], [5.75, 4.792, 23.571], [0.948, 2.84, 18.006], [4.453, 6.542, 23.201], [5.705, 3.042, 21.616], [5.125, 1.415, 16.944], [9.67, 5.158, 19.485], [7.356, 8.465, 16.198], [3.308, 8.293, 23.623], [0.777, 7.479, 17.528], [0.501, 1.294, 23.566], [4.878, 0.128, 15.359], [8.555, 6.457, 17.384], [6.984, 1.262, 20.082], [10.243, 3.167, 19.567], [2.98, 10.044, 21.811], [8.23, 10.044, 21.814], [5.749, 8.293, 23.576], [7.281, 9.394, 13.604], [3.573, 9.366, 15.042], [2.176, 4.573, 13.515], [7.492, 7.78, 14.389], [5.778, 7.439, 16.46], [7.732, 1.737, 9.553], [9.6, 1.301, 16.602], [6.157, 0.272, 13.992], [4.923, 4.531, 14.349], [9.021, 9.643, 18.1], [6.893, 8.306, 19.952], [8.643, 0.246, 15.321], [8.225, 3.912, 16.075], [8.496, 1.056, 18.173], [6.086, 6.63, 14.814], [7.264, 1.332, 15.069], [9.116, 6.785, 14.366], [9.765, 9.386, 15.247]]}, "structure_after_r2SCAN": {"cell_angstrom": [10.5, 10.5, 29.0], "elements": "O O O Si O Si Si Si Si O O O Si O O Si O O Si O Si O O Si O Si O Si O Si O O O O O Si O O Si O Si O O O O O O Si O O O O O O O Si O Si Si Si Si O Si O O O O O Si O O O O Hf O Hf Hf O O O O O O O O O Hf Hf O O O Hf O Hf O O O O Hf O Hf O O O Hf O Hf Hf O O O O Hf Hf Hf O Hf Hf O Hf O O O Hf Hf Hf O O O Hf O Hf O O O O O O O O Hf O O O O Ga O Ga Ga O O Ga Tl O O Ga Tl Ga O O O O", "tags": "101001111001011111000011000010001111110101010010000100011110101101010100221221221222211121211122222122112111212212211112111122121221112121111222111111111111111111", "positions_angstrom": [[2.393, 5.198, 10.701], [8.64, 5.703, 7.653], [2.549, 9.845, 9.054], [5.654, 4.928, 6.844], [6.681, 10.021, 8.953], [6.308, 1.086, 9.157], [9.762, 5.656, 13.287], [2.137, 5.639, 12.278], [1.492, 4.755, 9.389], [6.353, 4.644, 8.29], [8.553, 8.902, 7.535], [1.322, 2.544, 12.357], [1.719, 0.686, 8.634], [6.97, 0.324, 17.902], [6.239, 5.931, 10.856], [8.538, 0.931, 10.71], [3.362, 6.601, 12.729], [9.708, 1.795, 11.303], [2.967, 1.622, 6.065], [2.766, 3.223, 5.754], [8.082, 9.222, 9.032], [2.188, 3.916, 8.123], [7.52, 7.899, 9.841], [0.62, 2.421, 10.935], [8.873, 7.211, 5.506], [7.969, 4.474, 8.5], [9.904, 9.843, 5.494], [2.728, 4.519, 6.708], [8.4, 5.379, 12.416], [0.227, 0.651, 6.035], [0.451, 7.987, 6.876], [4.494, 1.259, 5.572], [10.277, 4.197, 13.877], [9.072, 10.039, 10.033], [8.289, 4.48, 10.046], [3.296, 8.429, 9.307], [1.451, 1.439, 9.992], [5.417, 8.146, 11.756], [8.563, 2.838, 6.112], [5.336, 1.518, 13.134], [8.208, 5.837, 6.082], [5.354, 1.503, 10.407], [2.876, 1.287, 7.659], [6.556, 3.505, 11.819], [8.455, 3.114, 7.726], [5.592, 3.574, 5.978], [0.581, 6.158, 12.419], [9.53, 8.482, 6.322], [0.432, 0.506, 7.651], [6.58, 5.996, 6.035], [1.726, 0.815, 5.373], [2.912, 8.226, 10.876], [4.114, 5.325, 6.969], [0.811, 6.047, 8.662], [7.326, 1.817, 5.697], [6.029, 7.494, 10.388], [1.428, 2.382, 15.012], [1.197, 3.35, 13.766], [3.844, 8.077, 12.209], [1.43, 6.865, 7.41], [6.11, 1.92, 11.809], [1.761, 5.754, 6.259], [7.349, 4.839, 11.311], [0.405, 3.776, 10.077], [8.563, 4.352, 5.427], [4.887, 7.927, 9.276], [5.712, 1.647, 7.811], [3.625, 9.14, 13.368], [5.797, 2.002, 6.24], [7.423, 0.899, 11.882], [2.737, 7.598, 8.04], [9.898, 2.016, 5.731], [8.48, 3.016, 21.953], [9.953, 10.015, 23.338], [3.386, 1.941, 17.223], [9.955, 3.015, 23.338], [2.116, 8.265, 22.234], [3.303, 6.724, 18.907], [0.749, 4.763, 23.705], [3.229, 6.515, 21.95], [9.978, 1.103, 19.771], [5.95, 6.517, 21.756], [8.808, 1.266, 23.766], [3.557, 4.765, 23.764], [8.478, 6.518, 21.954], [1.506, 10.247, 18.298], [3.134, 2.771, 19.146], [1.104, 6.464, 19.528], [0.748, 8.266, 23.708], [4.227, 8.019, 16.415], [5.949, 10.015, 21.757], [2.839, 8.654, 17.942], [6.209, 3.056, 17.378], [8.331, 6.514, 19.377], [0.703, 3.014, 21.75], [5.997, 1.265, 23.713], [3.231, 3.015, 21.949], [8.809, 8.267, 23.766], [4.703, 3.014, 23.34], [4.501, 9.44, 18.779], [7.366, 1.266, 22.242], [3.556, 1.266, 23.763], [6.162, 6.574, 18.227], [2.433, 9.929, 16.146], [7.368, 4.766, 22.24], [8.581, 2.918, 18.72], [4.986, 6.117, 19.705], [10.743, 9.697, 19.714], [0.7, 10.014, 21.751], [4.676, 4.213, 19.476], [0.701, 6.516, 21.751], [8.81, 4.768, 23.765], [6.151, 10.033, 19.631], [7.364, 8.267, 22.243], [2.118, 4.764, 22.234], [2.162, 1.513, 20.209], [9.66, 8.146, 16.876], [1.482, 1.226, 16.706], [7.148, 4.927, 20.118], [4.7, 10.015, 23.341], [1.886, 8.365, 20.108], [4.962, 1.598, 19.183], [1.938, 4.533, 20.049], [6.559, 3.034, 19.413], [2.117, 1.266, 22.234], [9.954, 6.516, 23.337], [9.912, 7.737, 19.817], [5.998, 4.765, 23.71], [1.205, 2.809, 18.13], [4.701, 6.514, 23.34], [5.952, 3.014, 21.756], [5.364, 1.336, 17.09], [9.948, 5.129, 19.615], [7.604, 8.4, 16.301], [3.556, 8.265, 23.762], [1.028, 7.473, 17.67], [0.748, 1.266, 23.705], [5.129, 0.088, 15.467], [8.832, 6.43, 17.533], [7.238, 1.233, 20.217], [10.515, 3.126, 19.7], [3.228, 10.016, 21.95], [8.477, 10.016, 21.953], [5.996, 8.265, 23.715], [7.46, 9.37, 13.691], [3.81, 9.342, 15.13], [2.327, 4.506, 13.458], [7.69, 7.768, 14.483], [6.008, 7.409, 16.575], [7.749, 1.726, 9.544], [9.852, 1.263, 16.702], [6.375, 0.284, 14.069], [5.054, 4.565, 14.458], [9.312, 9.592, 18.198], [7.141, 8.278, 20.092], [8.9, 0.234, 15.406], [8.465, 3.905, 16.216], [8.767, 1.011, 18.281], [6.272, 6.623, 14.903], [7.522, 1.309, 15.122], [9.278, 6.73, 14.398], [9.982, 9.338, 15.321]]}, "run_times": ["melt and quench of 2 cells with the learned potential PET-MAD, 64 runs (162 atoms): 3,101 to 7,456 s each on 4 vCPUs (AMD EPYC, Intel Xeon).", "r²SCAN relaxation, 126 runs (162 atoms): 112 to 1,014 s each on 16 vCPUs (AMD EPYC, Intel Xeon).", "HSE06 single point, 4 runs (162 atoms): 435 to 557 s each on 16 vCPUs (AMD EPYC)."]}